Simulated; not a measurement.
{"formula": "KCoUS3", "space_group": "Cmcm", "property": "a calculation that gave no result", "of": {"calculation": "relaxation and ground state"}, "method": {"name": "r²SCAN", "program": "dft"}, "structure": {"left_out_as_possibly_compressed": true, "relaxed_in": null, "starting_structure": "a calculated one from the Alexandria database"}, "notes_on_the_results": {"notes": ["The electrons settled in another state when the bands were calculated."]}, "run_times": {"relaxation_and_ground_state": ["The learned potential PET-OMat, first guess at the structure, which DFT may not use (12 atoms): 9 s on 4 vCPUs (Intel Xeon).", "r²SCAN single point, 2 runs (12 atoms, spin-polarised): 1.8 min (120 k-points, light settings) and 6.0 min (48 k-points) on 4 vCPUs (Intel Xeon).", "r²SCAN single point (12 atoms, 120 k-points, spin-polarised, light settings): 32 s on 16 vCPUs (AMD EPYC).", "r²SCAN relaxation, 5 runs (spin-polarised): from 83 s (12 atoms, 320 k-points, 2 steps) to 6.7 min (12 atoms, 320 k-points, 5 steps) on 16 vCPUs, summing to 15 min.", "r²SCAN single point, 5 runs (12 atoms, 120 k-points, light settings): from 19 s to 53 s (spin-polarised) on 4 vCPUs (Intel Xeon), summing to 3.0 min.", "r²SCAN single point, 16 runs (spin-polarised): from 11 s (24 atoms, 60 k-points, light settings) to 64 s (24 atoms, 160 k-points) on 16 vCPUs, summing to 9.9 min.", "r²SCAN single point with band energies, 3 runs (12 atoms, 320 k-points, bands at 101 k-points, spin-polarised): 27 to 87 s each on 16 vCPUs, summing to 2.4 min.", "r²SCAN single point with band energies, 2 runs (12 atoms, 320 k-points, bands at 101 k-points, spin-polarised): 2.2 to 5.0 min each on 16 vCPUs (Intel Xeon).", "Together these used 10 vCPU-hours."]}}